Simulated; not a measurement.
{"formula": "La2MnCuAs2O2", "space_group": "P-4m2", "property": "electric field gradients and quadrupole couplings", "method": {"name": "r²SCAN", "program": "dft", "known_error": "In our tests on 74 crystals, none a known magnet or with a U, 83 quadrupole couplings lay typically 10% from the measured ones, but small ones can be far off, and in four salts with nearly degenerate d orbitals Fe's Mössbauer splittings were mostly 1.6 to 3 times too large."}, "notes": ["The gradients are for atoms at rest. Vzz is the tensor's principal value of largest size. A coupling is the size of eQVzz/h, for the isotope's tabulated quadrupole moment Q (Stone, IAEA, INDC(NDS)-0833, 2021). A site's number counts its element's sites in the structure's order.", "The gradients are those of the magnetic state, whose order, uneven filling of the orbitals or slight distortion can give a site a gradient or an asymmetry that the structure's symmetry forbids. Where it makes a site's atoms differ, the largest is given. An NQR line leaves out the hyperfine field of that order, which would split it.", "The remaining notes are on the crystal's structure and ground state.", "r²SCAN can give a metal moments that are too large, or that the real one lacks, and can choose the wrong order."], "caution": "The crystal's structure or ground state is in some doubt; see the notes after the results.", "values": {"sites": {"La": {"Vzz_1e21_V_per_m2": 8.07, "asymmetry": 0.13, "isotope": "139La", "quadrupole_coupling_size_MHz": 40.2, "highest_NQR_line_MHz": 8.6}, "Mn": {"Vzz_1e21_V_per_m2": 1.87, "asymmetry": 0.0, "isotope": "55Mn", "quadrupole_coupling_size_MHz": 14.9, "highest_NQR_line_MHz": 4.48}, "Cu": {"Vzz_1e21_V_per_m2": 1.32, "asymmetry": 0.0, "Vzz_axis": "along c", "isotope": "63Cu", "quadrupole_coupling_size_MHz": 7.03, "highest_NQR_line_MHz": 3.52}, "As": {"Vzz_1e21_V_per_m2": 4.62, "asymmetry": 0.0, "isotope": "75As", "quadrupole_coupling_size_MHz": 34.7, "highest_NQR_line_MHz": 17.4}, "O1": {"Vzz_1e21_V_per_m2": 0.8, "asymmetry": 0.0, "isotope": "17O", "quadrupole_coupling_size_MHz": 0.494, "highest_NQR_line_MHz": 0.148}, "O2": {"Vzz_1e21_V_per_m2": 0.7, "asymmetry": 0.0, "isotope": "17O", "quadrupole_coupling_size_MHz": 0.434, "highest_NQR_line_MHz": 0.13}}}, "structure": {"cell": {"a": 4.099, "c": 8.883}, "sites": [["La", "2g", 0, 0.5, 0.3636], ["Mn", "1a", 0, 0, 0], ["Cu", "1b", 0.5, 0.5, 0], ["As", "2g", 0, 0.5, 0.8411], ["O", "1c", 0.5, 0.5, 0.5], ["O", "1d", 0, 0, 0.5]], "relaxed_in": "r²SCAN", "starting_structure": "a calculated one from the Open Quantum Materials Database"}, "ground_state": {"method": "r²SCAN", "program": "dft", "energy_above_hull_meV_per_atom": 0, "magnetic_order": "ferromagnetic", "kind_of_order_is_decided_in_this_method": false}, "notes_on_the_results": {"notes": ["By Löwdin's projections, Cu's d orbitals hold 9.73 electrons, and dxy + dx²−y² − (dxz + dyz)/2 − dz² is 0.00, with z along the axis of Vzz. These counts move charge from anions to cations, so they compare only between sites with like neighbours, and to about 0.03 electron. A positive imbalance makes Vzz more positive, but uneven p orbitals, which aren't counted, often outweigh it.", "At La, Mn, As, O1 and O2, a coarser mesh of k-points may change the gradient by up to a quarter, or by 0.04 × 10²¹ V/m² where it is small.", "The remaining notes are on the crystal's structure and ground state.", "The magnetic order is undecided, since the lowest states are too close to rank with confidence."]}, "run_times": {"this_property": ["r²SCAN single point with electric field gradients, 2 runs (8 atoms, spin-polarised): 71 s (1,210 k-points) and 91 s (2,700 k-points) on 16 vCPUs (AMD EPYC).", "r²SCAN single point (8 atoms, 864 k-points, spin-polarised): 65 s on 16 vCPUs (AMD EPYC).", "Together these used 61 vCPU-minutes."]}}